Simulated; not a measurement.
{"formula": "Ag2FeGaO4", "space_group": "P-3m1", "property": "relaxed structure and formation energy", "method": {"name": "r²SCAN+U (U = 2.5 eV on Fe)", "program": "dft", "known_error": "On oxides and halides with a U in our tests, it missed measured formation enthalpies by 0.03 eV per atom and volumes by 1% on average. Its competing phases and elements may have used any of our builds. Put on one zero, their energies agreed within 0.13 meV per atom in nine of ten, but about one magnetic run in fifty ended in another state."}, "notes": ["A learned potential took the relaxation's first steps, and DFT finished it. No distortion of lower symmetry was looked for, except any that an order of spins or orbitals brings, so the crystal may be unstable against one.", "The hull is built from a list of measured and predicted phases of these elements, in the same method. Most of those were relaxed by a learned potential and then loosely by DFT, which in a few left the potential's cell as it was.", "The energies of the metals with a U, and of O₂, F₂ and Cl₂, each have a shift that is fitted to measured formation enthalpies.", "A label such as O1 counts that element's sites, in the structure's order.", "The formation energy is relative to fcc Ag, Fe's fitted energy, α-Ga and O₂'s fitted energy.", "Our list of phases has no other structure of this formula, so none was compared.", "Its gap is called direct or indirect in the zone of the magnetic cell, which is 4 times as large as the crystal's primitive cell and folds its bands.", "In our tests on oxides, the gap in r²SCAN with a U missed measured ones by 0.5 eV on average, and was about as often too wide as too narrow.", "r²SCAN+U can choose the wrong magnetic order, or give one to a crystal that really has none."], "values": {"formation_energy_eV_per_atom": -1.331, "energy_above_hull_meV_per_atom": 2, "band_gap_eV": 1.32, "gap_is_direct": false, "least_direct_gap_eV": 1.39, "density_g_per_cm3": 6.89, "volume_Å3_per_atom": 12.22, "magnetic_order": "antiferromagnetic", "kind_of_order_is_decided_in_this_method": true, "net_moment_μB_per_formula_unit": 0.0, "dimensions_of_bonding": 3, "is_polar": false, "nearest_neighbours_Å": {"Ga–O": 2.0, "Fe–O": 2.03, "Ag–O": 2.09}, "neighbours": {"Ag": "2 O at 2.09 and 2.10 Å (180° apart) and 6 Ag at 3.01 Å", "Fe": "6 O at 2.03 Å [FeO₆ octahedron, angles 84 to 96°]", "Ga": "6 O at 2.00 Å [GaO₆ octahedron, angles 82 to 98°]", "O1": "3 Fe at 2.03 Å and 1 Ag at 2.09 Å", "O2": "3 Ga at 2.00 Å and 1 Ag at 2.10 Å"}, "shortest_distances_of_other_pairs_Å": {"Fe–Fe": 3.01, "Ga–Ga": 3.01, "Ag–Ga": 3.55, "Ag–Fe": 3.58}, "lowest_mixture_of_other_formulas": [{"formula": "AgFeO2", "space_group": "R-3m", "share_of_atoms": 0.5, "formation_energy_eV_per_atom": -1.168, "structure_is_from": "the Materials Project"}, {"formula": "AgGaO2", "space_group": "P6_3/mmc", "share_of_atoms": 0.5, "formation_energy_eV_per_atom": -1.497, "structure_is_from": "the Materials Project"}], "energy_above_that_mixture_meV_per_atom": 2}, "structure": {"cell": {"a": 3.012, "c": 12.442}, "sites": [["Ag", "2d", "1/3", "2/3", 0.2512], ["Fe", "1a", 0, 0, 0], ["Ga", "1b", 0, 0, 0.5], ["O", "2d", "1/3", "2/3", 0.0834], ["O", "2d", "1/3", "2/3", 0.4201]], "relaxed_in": "r²SCAN+U (U = 2.5 eV on Fe)", "before_relaxation": {"source": "a calculated one from the Open Quantum Materials Database", "space_group": "P-3m1", "cell": {"a": 3.011, "c": 12.511}, "sites": [["Ag", "2d", "1/3", "2/3", 0.2506], ["Fe", "1a", 0, 0, 0], ["Ga", "1b", 0, 0, 0.5], ["O", "2d", "1/3", "2/3", 0.0833], ["O", "2d", "1/3", "2/3", 0.4192]]}}, "notes_on_the_results": {"notes": ["Through its 6 O, Fe shares edges with 6 Fe. Through its 6 O, Ga shares edges with 6 Ga. That count leaves out Ag.", "The relaxed crystal is itself among the listed phases, one from OQMD.", "Occupations of the d shells' natural orbitals, out of 1 for each spin, with U = 2.5 eV on Fe: Fe, majority 1.00 × 3, 0.99 × 2 and minority 0.28, 0.27, 0.09, 0.08, 0.07."]}, "run_times": {"relaxation_and_ground_state": ["The learned potential PET-OMat, first guess at the structure, which DFT may not use (8 atoms): 6 s on 4 vCPUs (AMD EPYC).", "r²SCAN+U single point, 9 runs (spin-polarised): from 7 s (8 atoms, 128 k-points) to 21 s (16 atoms, 72 k-points, light settings) on 4 vCPUs (AMD EPYC), summing to 2.0 min.", "r²SCAN+U single point, 9 runs (spin-polarised): from 11 s to 40 s (both of those: 16 atoms, 288 k-points) on 16 vCPUs (AMD EPYC), summing to 3.5 min.", "r²SCAN+U relaxation (8 atoms, 128 k-points, spin-polarised, 5 steps): 13 s on 4 vCPUs (AMD EPYC).", "r²SCAN+U relaxation, 4 runs (spin-polarised, 5 steps): from 11 s (16 atoms, 48 k-points) to 21 s (32 atoms, 24 k-points) on 16 vCPUs (AMD EPYC), summing to 65 s.", "r²SCAN+U single point, 2 runs (8 atoms, 128 k-points): 6 s (light settings) and 73 s (spin-polarised) on 4 vCPUs (AMD EPYC).", "r²SCAN+U single point with band energies, 3 runs (32 atoms, 144 k-points, spin-polarised): from 39 s (bands at 22 k-points) to 61 s (bands at 69 k-points) on 16 vCPUs (AMD EPYC), summing to 2.4 min.", "Together these used 2.1 vCPU-hours."]}}